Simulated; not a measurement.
{"molecule": "GaH(NH3)", "what": "The cross section and rate for the ionisation of amminehydridogallium by electrons, with its polarisability, in the gas", "formula": "H4GaN", "ligands": {"NH3": "ammine"}, "about": "Each species is calculated as one molecule in vacuum, in its lowest form found. Molecules are chosen to fill series, and some have never been made.", "series": ["The ions of MH(NH3), in the gas", "The ions of Ga(NH3)X, in the gas", "The ions of GaHL (L neutral), in the gas", "The ions of GaHₙ(NH3), in the gas"], "method": {"structure": "The lowest form found of the neutral, a singlet, from starts that the learned potential OrbMol-v2 proposed. It was relaxed in ωB97X-D3(BJ), in PySCF.", "cross_section": "The binary-encounter-Bethe (BEB) model of Kim and Rudd (Phys. Rev. A 50, 3954), a formula with no fitted constant, on the binding and kinetic energies of Hartree–Fock orbitals from PySCF 2.15.1. Those are in def2-TZVP. The level with the largest share (99%) of the orbital that ωB97X-D3(BJ)'s ion lacks is moved to ωB97M-V's vertical ionisation energy, as is any that lies above that, and the others keep Hartree–Fock's energies, which are often too deep. The rates depend strongly on those levels, so they're rougher than the peak. It's the total over all the ions that a collision gives, but leaves out excitation followed by autoionisation. Orbitals of like energies are listed together. Atoms beyond Ne have that basis uncontracted, and SBKJC core potentials, after Huo and Kim (Chem. Phys. Lett. 319, 576). Ionisation from those cores is left out.", "on_G₀W₀'s_levels": "The same sum, on ωB97X-D3(BJ)'s orbitals in that basis, with their binding energies from PySCF's G₀W₀ (density-fitted, by analytic continuation), and with no level moved. Each estimates a band of the photoelectron spectrum, without spin–orbit coupling, though beyond about 20 eV a real band often breaks up into satellites. Levels that DFT puts deeper than 40 eV only keep DFT's energies, and are marked so. A level's make-up is Löwdin's, in the free atoms' orbitals.", "dipole_and_polarisability": "ωB97M-V without its VV10 term, in PySCF, with all electrons in x2c-TZVPPall and diffuse functions. The polarisability is the electronic part alone, from the dipole in small static fields."}, "checks_against_measurements": ["On 13 measured peak cross sections of main-group molecules (etchants, CO2 and halides of Si, Ga, Ge and Sn), BEB on Hartree–Fock's levels is off by a mean of 1.54 Å² (20.6%), and it misses the limits that were set beforehand (20% in values, 50% in their differences, and 85% of those with the right sign). Its mean signed error is -9.8%, and its largest is 3.71 Å². Its differences between related molecules are 38% off, and 10 of the 11 that are clearly not zero have the right sign. On those 13, BEB on G₀W₀'s levels is off by 22.7%, and misses the limits too. On 7 more (alcohols, oxides of nitrogen and C2H2), which are too few to judge, the two are off by 12.5% and 20.6%, or 16.1% and 19.5% with a rough value for SiMe4.", "The rates, and the cross sections away from the peak, aren't checked.", "On 240 measured photoelectron bands up to 20 eV, of 50 small closed-shell molecules with no metal (matched in order), G₀W₀ is off by a mean of 0.24 eV (1.6%) and at most 1.0 eV, which passes the limit of 3% that was set beforehand. On 58 measured first bands of closed shells, many with heavy atoms, G₀W₀ is off by a mean of 0.15 eV (1.3%) and at most 0.5 eV, which passes the limit of 3% that was set beforehand. Radicals' aren't checked.", "On 16 measured polarisabilities (of hydrides, halides, three metallocenes and OsO4), ωB97M-V is off by a mean of 0.31 Å³ (3.6%), which passes the limit of 6% that was set beforehand, as do its trends. It had no case like this one, so this counts as unchecked."], "vertical_ionisation_energy_eV": {"ωB97M-V": 7.34, "PBE0-D3(BJ)": 7.22, "r²SCAN-D4": 7.2, "B2GP-PLYP-D3(BJ)": 7.25, "CCSD(T)": 7.39}, "Hartree–Fock_orbitals_[binding_eV,kinetic_eV,electrons]": [[7.0, 17.5, 2, "moved to the ionisation energy"], [11.6, 29.2, 2], [14.9, 29.8, 2], [18.6, 36.0, 4], [30.5, 352.0, 10], [32.6, 52.1, 2], [121.7, 166.7, 6], [177.8, 88.7, 2], [424.4, 601.9, 2]], "BEB_cross_section_Å²": {"8 eV": 0.26, "10 eV": 1.05, "12 eV": 1.75, "15 eV": 2.77, "20 eV": 4.22, "30 eV": 6.06, "50 eV": 7.33, "70 eV": 7.44, "100 eV": 7.05, "200 eV": 5.54, "500 eV": 3.37, "1000 eV": 2.12}, "its_peak": {"eV": 63, "Å²": 7.46}, "BEB_rate_coefficient_for_Maxwellian_electrons_m³_per_s": {"kT = 2 eV": {"value": 1e-15, "with_the_methods'_highest_and_lowest_ionisation_energies": [1e-15, 1.1e-15]}, "kT = 3 eV": {"value": 4.9e-15, "with_the_methods'_highest_and_lowest_ionisation_energies": [4.7e-15, 5.2e-15]}, "kT = 5 eV": {"value": 2e-14, "with_the_methods'_highest_and_lowest_ionisation_energies": [1.9e-14, 2.1e-14]}, "kT = 10 eV": {"value": 7.1e-14, "with_the_methods'_highest_and_lowest_ionisation_energies": [7e-14, 7.3e-14]}}, "on_G₀W₀'s_levels": {"G₀W₀_levels_[binding_eV,kinetic_eV,electrons,make-up]": [[7.3, 19.5, 2, "44% Ga 4p, 30% Ga 4s"], [11.0, 35.5, 2, "40% N 2p, 25% H 1s"], [13.8, 26.8, 2, "44% N 2p, 38% Ga 4s"], [17.7, 36.9, 4, "66% N 2p, 32% H 1s"], [25.0, 354.4, 10, "100% Ga 3d"], [28.8, 50.3, 2, "60% N 2s, 35% H 1s"], [103.8, 165.7, 6, "100% Ga 3p", "DFT's"], [154.7, 88.0, 2, "100% Ga 3s", "DFT's"], [393.0, 601.4, 2, "100% N 1s", "DFT's"]], "BEB_cross_section_Å²": {"8 eV": 0.284, "10 eV": 1.05, "12 eV": 1.79, "15 eV": 2.88, "20 eV": 4.43, "30 eV": 6.43, "50 eV": 7.86, "70 eV": 7.99, "100 eV": 7.6, "200 eV": 6.03, "500 eV": 3.71, "1000 eV": 2.34}, "its_peak": {"eV": 64, "Å²": 8.01}, "BEB_rate_coefficient_for_Maxwellian_electrons_m³_per_s": {"kT = 2 eV": 1.1e-15, "kT = 3 eV": 5e-15, "kT = 5 eV": 2.1e-14, "kT = 10 eV": 7.5e-14}, "agreement": "Its first level, at 7.26 eV, is 1% below ωB97M-V's vertical ionisation energy. Its peak is 7% above that on Hartree–Fock's levels, and its rate at kT = 3 eV is 3% above theirs."}, "in_ωB97M-V": {"dipole_moment_D": 3.94, "mean_polarisability_Å³": 8.82}, "atoms_in_ωB97X-D3(BJ)_Å": "Ga 0.000 0.000 0.000; H -0.196 1.659 0.263; N 0.885 0.140 2.249; H 1.655 0.800 2.235; H 1.205 -0.727 2.664; H 0.161 0.538 2.838", "run_times": ["ωB97X-D3(BJ) relaxations of a neutral species, with its vibrations, and its single points in four functionals and with spin–orbit coupling, and its ions at that structure, its Hartree–Fock orbitals and its dipole in small fields, in PySCF (6 atoms): 208 s on 4 vCPUs (AMD EPYC).", "ωB97X-D3(BJ) single points of a neutral and its cation, with the neutral's Hartree–Fock orbitals and G0W0 levels, in PySCF (6 atoms): 20 s on 4 vCPUs (AMD EPYC)."]}